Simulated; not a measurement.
{"formula": "SrRuO3", "space_group": "Pnma", "property": "dilute substitutional solute", "of": {"solute": "Y"}, "method": {"name": "r²SCAN supercell, relaxed in a fixed cell and corrected for its strain", "program": "dft", "known_error": "In pure non-magnetic metals, plain r²SCAN missed 22 measured heats of solution by 0.13 eV on average and up to 0.5, 32 changes of volume by 0.6 Å³ and up to 3.8, with transition metals' the worst, and 18 bindings with a vacancy by 0.07 eV and up to 0.2, and all three heats at saturation were 0.3 to 0.7 eV too high; no compound was checked; no magnet was checked in this functional."}, "notes": ["One atom of Y took the place of one of Ru or Sr or O in a ferromagnetic supercell of 80 atoms that repeats every 11.1 Å, and the atoms were relaxed in the fixed cell. Each of four unlike sites was calculated.", "No site between the atoms was calculated. Each relaxation kept its starting symmetry, so a lower form with less would have been missed. Zero-point motion and the entropy of vibrations are left out.", "An element's sites are numbered in the order in which the structure lists them.", "The remaining notes are on the crystal's structure and ground state.", "Without a U, r²SCAN can turn an insulating oxide or halide with moments into a metal.", "r²SCAN can give a metal moments that are too large, or that the real one lacks, and can choose the wrong order."], "caution": "Some of these results are doubtful; see the notes after them.", "values": {"replaces": "Ru", "heat_of_solution_from_its_element_eV": -7.6, "chemical_potential_of_the_replaced_atom_for_that_heat_from_its_element_eV": -1.27, "heat_of_solution_at_saturation_eV": 0.48, "change_of_volume_Å3_per_solute_atom": 14.7}, "structure": {"cell": {"a": 5.544, "b": 7.846, "c": 5.579}, "sites": [["Sr", "4c", 0.0231, 0.25, 0.4966], ["Ru", "4a", 0, 0, 0], ["O", "4c", 0.4957, 0.25, 0.5564], ["O", "8d", 0.2208, 0.5294, 0.721]], "relaxed_in": "r²SCAN", "starting_structure": "a calculated one from the Materials Project"}, "ground_state": {"method": "r²SCAN", "program": "dft", "energy_above_hull_meV_per_atom": 0, "magnetic_order": "ferromagnetic"}, "notes_on_the_results": {"notes": ["Its heat of solution on Ru is −7.60 eV, counted from hcp Y (space group P6_3/mmc, ferromagnetic in r²SCAN, unlike the real metal; the moments lower it by about 40 meV per atom), so dissolving it gives off heat. That is for the growth of the host that favours the solute most, with a chemical potential, counted from the element at 0 K, of −1.27 eV for Ru, in equilibrium with solid Sr₅Ru₄O₁₅ (structure by analogy). It would be −7.05 eV on Sr, 2.60 eV on O2 and 4.90 eV on O1, in the growth that favours each. So those differences aren't site preferences. In a growth in which the host is poorest in Ru, the Y prefers the site of Ru to that of Sr by 0.55 eV. In a growth in which the host is poorest in Sr, the Y prefers the site of Ru to that of Sr by 0.55 eV. In a growth in which the host is poorest in O, the Y prefers the site of Ru to that of Sr by 0.50 eV. At saturation the heat on Ru is 0.48 eV, with chemical potentials, counted from the elements at 0 K, of −6.81 eV for Y and 0.00 eV for Ru, in equilibrium with solid Sr₂YRuO₆ from the Materials Project. The higher that is, the less dissolves.", "Relaxing moves the nearest atoms: 6 O by 0.15 Å outwards on average. By the cell's stress and the host's bulk modulus, each atom of Y would swell the crystal by 14.7 Å³, or 121% of a mean atom's volume. For the fixed cell's strain, 0.09 eV has been taken off its energy there. For so large a misfit, larger cells changed the heats by up to 0.2 eV in our tests. The Y has next to no moment. It changes the crystal's net moment by −1.00 μB.", "The remaining notes are on the crystal's structure and ground state.", "The ground state leaves out spin–orbit coupling, which is strong on Ru, and can change or remove the moments, and with them the order and any gap."]}, "run_times": {"this_property": ["Choice of a supercell: 3 s on 16 vCPUs (AMD EPYC).", "r²SCAN single point (20 atoms, 576 k-points, spin-polarised): 87 s on 4 vCPUs (Intel Xeon 6975P-C).", "r²SCAN single point, 5 runs (spin-polarised): from 32 s (20 atoms, 576 k-points) to 9.2 min (80 atoms, 144 k-points) on 16 vCPUs (AMD EPYC), summing to 24 min.", "r²SCAN single point (80 atoms, 144 k-points, spin-polarised): 8.5 min on 32 vCPUs (AMD EPYC).", "r²SCAN relaxation in a fixed cell, 8 runs (80 atoms, 16 k-points, spin-polarised): from 83 s (5 steps) to 14 min (20 steps) on 16 vCPUs (AMD EPYC), summing to 27 min.", "Together these used 18 vCPU-hours.", "Its runs, timed or not, include those on the perfect crystal, but not any shared ones behind its elements' energies and its competing phases."]}}